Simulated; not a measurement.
{"formula": "V2Co3Ni3", "space_group": "Pmmm", "property": "magnetocrystalline anisotropy and orbital moments", "method": {"name": "r²SCAN with spin–orbit coupling, in the projected form, by second variation, summed by tetrahedra", "program": "dft", "known_error": "On 20 ferromagnetic metals in our tests, given their measured structures and orders, it had the measured easy direction for 16 and the anisotropy constant within a factor of two for 10, but another order can reverse its sign. r²SCAN has no unique form for spins that can tilt. On 60 random magnets with small cells, in the DFT code but with smearing, older PAW data and coarser k-meshes, the spin–orbit part in its multicollinear form, which we trust less, differed from the projected form's by a median of 21%, and had the other sign for 6. In the projected form, second variation came within 10% of self-consistent runs for 56 of the 58 of those that had both."}, "notes": ["In the calculated order, spins are opposed in all of the Co1–V pairs at 2.47 Å and in all of the Co2–V pairs at 2.48 Å. An element's sites are numbered as they come in the structure. The real crystal's pattern can be another.", "The anisotropy is for 0 K, and includes the dipolar energy. We haven't tested the orbital moments against measurements.", "The remaining notes are on the crystal's structure and ground state.", "r²SCAN puts the magnetic metals Cr, Fe and Co too low in energy beside many of their compounds, so one that has been made can seem unstable, most of all where that element is among its competing phases.", "r²SCAN can give a metal moments that are too large, or that the real one lacks, and can choose the wrong order."], "caution": "Some of these results are doubtful; see the notes after them.", "values": {"anisotropy_constant_MJ_per_m3": 0.098, "anisotropy_energy_meV_per_magnetic_atom": 0.011, "easy_axis": "b", "direction_is_clear_of_the_k_point_error": true, "spin_magnetisation_T": 0.1, "orbital_moments_μB": {"spins along b": {"V": -0.016, "Co1": 0.049, "Co2": 0.042, "Co3": 0.048, "Ni1": 0.003, "Ni2": 0.004}, "spins along c": {"V": -0.007, "Co1": 0.047, "Co2": 0.047, "Co3": 0.052, "Ni1": 0.001, "Ni2": 0.003}}}, "structure": {"cell": {"a": 3.513, "b": 3.565, "c": 6.975}, "sites": [["V", "2q", 0, 0, 0.2499], ["Co", "1b", 0.5, 0, 0], ["Co", "1d", 0.5, 0, 0.5], ["Co", "1e", 0, 0.5, 0], ["Ni", "1g", 0, 0.5, 0.5], ["Ni", "2t", 0.5, 0.5, 0.2497]], "relaxed_in": "r²SCAN", "starting_structure": "a calculated one from the Alexandria database"}, "ground_state": {"method": "r²SCAN", "program": "dft", "energy_above_hull_meV_per_atom": 36, "magnetic_order": "ferrimagnetic"}, "notes_on_the_results": {"notes": ["Spin–orbit coupling is added to the collinear state by second variation. In r²SCAN the spin moments within atomic spheres are V −1.07, Co1 1.24, Co2 1.08, Co3 1.25, Ni1 −0.07, Ni2 0.04 μB. The magnetic atoms are taken to be those of V, Co1, Co2 and Co3.", "The easiest direction is b. Spins along c cost 0.0107 meV per magnetic atom more, and along a, the hardest, 0.0108. The barrier between the first two is K = 0.098 MJ/m³, to within about 0.010 from the k-points and how they are summed.", "In meV per magnetic atom, the energy along c less that along b is made of −0.0029 from spin–orbit coupling in second variation with smearing, −0.0004 from removing the smearing and +0.0140 from the dipolar fields between the atoms (without a sample's shape). Half the change in each element's spin–orbit energy is V +0.0026, Co −0.0131, Ni +0.0069. That splits what two elements cause together equally between them, and would add up to the first part if second order were exact.", "Orbital moments are means over a site's atoms, projected on orthogonalised (Löwdin) atomic orbitals, in second variation, and positive where parallel to the atom's spin.", "The anisotropy field 2|K|/M would be 2.40 T and the hardness 3.42, but no field, magnetic hardness or energy product is given as a value where μ₀M is under 0.2 T.", "The elements' parts nearly cancel, so second variation may be far off a self-consistent result.", "The dipolar part is summed over the spin density of the run without spin–orbit coupling. It leaves out each atom's field on itself, taking an atom to be all the points that lie nearest to it.", "In its projected form, r²SCAN sees the spin density only along the direction that is being tested, so a tilt of the spins away from that direction has no exchange field.", "The finest k-mesh has 3,456 points. The directions' energies are summed on it by tetrahedra, which have no smearing but converge more slowly with the k-mesh. The density, the spin and orbital moments and the elements' shares have a Gaussian smearing of 0.1 eV. The PAW data and the cutoff, of 561 eV, are the defaults of the DFT code."]}, "run_times": {"this_property": ["r²SCAN single point (8 atoms, 432 k-points, spin-polarised): 38 s on 4 vCPUs (Intel Xeon).", "NumPy and SciPy, dipolar sum over the spin density: 4 s on 4 vCPUs (Intel Xeon).", "r²SCAN single point with force-theorem magnetic anisotropy, continued from the converged state (8 atoms, 432 k-points, 3,456-point k-mesh for the non-self-consistent bands, spin-polarised): 6.5 min on 4 vCPUs (Intel Xeon).", "Together these used 29 vCPU-minutes."]}}